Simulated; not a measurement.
{"formula": "Cu8Ga3", "space_group": "C2/m", "property": "plasma frequency and Fermi velocity", "method": {"name": "r²SCAN", "program": "The DFT code and BoltzTraP2 26.3.1", "known_error": "In our tests on 28 metals, its plasma frequencies missed the measured ones by 13% in the median and were mostly too high, most of all in the magnets Fe and FeSn, at 1.7 and 2.6 times the measured."}, "notes": ["BoltzTraP2 interpolated the bands from 9440 irreducible k-points. The sums over the Fermi surface are at 300 K, without spin–orbit coupling. The plasma frequency is Drude's, unscreened. All electrons are taken to have one mean free path λ, which isn't calculated. Correlations that make electrons heavier are left out."], "structure": {"cell": {"a": 8.184, "b": 3.643, "c": 9.334, "beta": 104.82}, "sites": [["Cu", "4i", 0.179, 0, 0.2719], ["Cu", "4i", 0.2753, 0, 0.9116], ["Cu", "4i", 0.3659, 0, 0.5469], ["Cu", "4i", 0.4535, 0, 0.1821], ["Ga", "2a", 0, 0, 0], ["Ga", "4i", 0.0992, 0, 0.6421]], "relaxed_in": "r²SCAN", "starting_structure": "a calculated one from the Alexandria database"}, "values": {"plasma_frequency_eV": 8.07, "rms_fermi_velocity_1e5_m_per_s": 10.8, "resistivity_times_mean_free_path_1e-16_ohm_m2": 8.47, "lowest_plasma_frequency_eV": 7.53, "highest_plasma_frequency_eV": 8.52, "resistivity_times_mean_free_path_along_best_axis_1e-16_ohm_m2": 7.76, "resistivity_times_mean_free_path_along_worst_axis_1e-16_ohm_m2": 9.52}, "ground_state": {"method": "r²SCAN", "program": "dft", "energy_above_hull_meV_per_atom": 14, "magnetic_order": "none"}, "notes_on_the_results": {"notes": ["The plasma frequency is 8.52 eV along b, 8.11 at 9° from [10−1] and 7.53 at 2° from [101], with a root mean square of 8.07. On their own k-mesh, these sums have 0.26 states per eV and atom at the Fermi level.", "The resistivity times λ is 7.76 × 10⁻¹⁶ Ω m² along b, 8.30 at 17° from [10−1] and 9.52 at 9° from [101], with a harmonic mean of 8.47."]}, "run_times": {"this_property": ["r²SCAN single point with band energies, 23 runs (11 atoms, 384 k-points): from 13 s (bands at 148 k-points) to 32 s (bands at 873 k-points) on 16 vCPUs (AMD EPYC), summing to 9.5 min.", "BoltzTraP2, band interpolation and Boltzmann transport, 3 runs (11 atoms, 7 bands): from 14 s (148 irreducible k-points) to 19 s (1,130 irreducible k-points) on 4 vCPUs (AMD EPYC), summing to 52 s.", "BoltzTraP2, band interpolation and Boltzmann transport, 2 runs (11 atoms, 7 bands): 38 s (3,493 irreducible k-points) and 4.0 min (9,440 irreducible k-points) on 32 vCPUs (AMD EPYC).", "Together these used 5.1 vCPU-hours."]}}